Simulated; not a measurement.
{"step": "AlH3(N(CH3)3)* → AlH2(N(CH3)3)* + H*", "covered_by": "Al*, 12 in the cell, or 11.6 a nm²", "face": "Ir(111)", "about": "Part of a network of reactions for the thermal atomic layer deposition of Ir on itself. The slab was cut from the crystal at rev-vdW-DF2's lattice (a = 3.859 Å), and is 11.1 Å thick, with its lowest 67% of atoms held. In rev-vdW-DF2's tests of this slab with Cl, CO and an adatom, a finer k-mesh than the energies' moved an energy of adsorption by up to 0.02 eV (1.0%), a wider cell (where the site was the same) by 0.05 eV (2.3%), and more held layers by 0.06 eV (2.9%), where the percentages are of those energies' mean size.", "method": "Plane-wave PAW DFT in our DFT code. rev-vdW-DF2 made the structures and vibrations, from starts that learned potentials proposed, and r²SCAN+rVV10, optB88-vdW and RPBE are single points on those structures. optB88-vdW is close kin to rev-vdW-DF2, so their agreement shows little. RPBE has no dispersion, so it binds large fragments too weakly, to the slab and to each other. A star marks what is adsorbed. Energies are electronic, with no zero-point energy unless they say so. PET-MAD ran with D3 dispersion. The slab is Ir96, with its lowest 64 atoms held, in a cell of 1.03 nm² by 32.5 Å, with a dipole correction. Its k-mesh is 2×2 shifted for structures and 3×3 shifted for energies, which are extrapolated from a Gaussian smearing of 0.2 eV. Each energy had a search for lower electronic states. rev-vdW-DF2's also tested for a magnet, and the other methods have spin only where it found one. In a bond or a structure the slab's atoms are marked (s) and the layer's (l), and z is from the slab's highest atom under the layer alone. Atoms count as bonded within 1.22 times the sum of their covalent radii plus 0.1 Å, and hollows of different stacking aren't told apart. Wavenumbers are with the slab held still, so by the reduced mass the stretch of a bond to one of its atoms is too low, by up to about half where that atom is much the lighter. The layer is held still too, so the stretch of a heavy atom's bond to one of its light atoms can be several times too low. The layer serves as the surface. Its atoms stay near their places in the lowest arrangement found in which all touch the slab, and none of the slab's moves by over about 1.8 Å. Each energy is taken against that layer alone. Whatever the equation names is added to the whole layer. Whether such a layer would form, or last at a process's temperature, isn't tested here. Each reactant and product is at its lowest found, in a cell of its own with the whole layer.", "the_layer_alone_in_rev-vdW-DF2": {"copies_by_their_bonds": {"Al to 3 Ir": 12}, "contacts_of_bonding_length_between_copies": {"Al–Al": 24}}, "search": "The learned potential PET-MAD began 18 scans and 40 guesses with the bonds half made, and refined the lowest. DFT tried 2 of its lowest paths, and a lower one may exist. Moves between sites are taken to be faster than the step.", "known_errors": ["Against 15 barriers of small molecules on Ru, Rh, Ir and NiAl, derived from measurements (three are those of functionals that match molecular beams, one of them RPBE), the mean absolute error was 0.41 eV (46% of the mean size) in rev-vdW-DF2, 0.50 (55%) in r²SCAN+rVV10, 0.35 (39%) in optB88-vdW and 0.16 (18%) in RPBE. On average rev-vdW-DF2 put the 7 from the gas 0.56 eV (77%) too low, the 5 splittings on the surface 0.29 eV (31%) too low and the 3 recombinations 0.28 eV (22%) too high. In rev-vdW-DF2, 29 differences between them of over 0.2 eV (0.87 on average) were 58% off, and 86% had the right sign. So rev-vdW-DF2 missed our pass mark (0.2 eV and 25%, with differences under 50% off and 85% right in sign). RPBE met it. Trends between faces are barely tested. No measured case had a halogen, a precursor or a large ligand, or was on Mo or a silicide.", "In all 26 whole reactions that were checked against tabulated enthalpies (of metal halides, carbonyls and RuO₄), all four methods put the way from the gaseous precursor to the film too far uphill, by a mean 1.6 to 1.9 eV a molecule (47% to 57% of the mean size). Their spread doesn't show this error, and how it's shared among the steps is unknown.", "That check is of clean faces. Among spectators only two values were checked, water's binding among O on Ru and CO's barrier to burning among O on Rh (with 0.44 of a layer, against the measured 0.5), and the mean absolute error was 0.18 eV (20% of the mean size) in rev-vdW-DF2, 0.33 (37%) in r²SCAN+rVV10, 0.18 (21%) in optB88-vdW and 0.27 (30%) in RPBE. These are too few for a pass.", "A lower arrangement may exist. A fragment that is no step's reactant has seldom had such a start.", "Of 161 random states and tops on covered faces, a search twice as long from another seed found one lower by over 0.1 eV for 29 (18%), by 1.12 eV at most, and only a higher one for 25. It found one for 1 of the 2 that had none.", "In 14 random cases with no spin in the narrower cells, VASP's r²SCAN+rVV10 gave the saddles' heights over their two ends within 0.008 eV of this program's on average (1.0% of their mean size), and 0.04 eV at worst."], "outcome": "On the lowest proposed path DFT found no saddle, and its start relaxed straight to the products. The top is no stationary point: DFT relaxed it with its reacting coordinates held where PET-MAD's path was highest, and with springs on any other bond within the adsorbate that was about to part.", "top_above_the_reactants_eV": {"covered": {"rev-vdW-DF2": 0.01, "r²SCAN+rVV10": 0.0, "optB88-vdW": -0.03, "RPBE": -0.03, "range": "0.04 eV, of values near zero (0.04 eV without RPBE)"}, "clean": {"rev-vdW-DF2": 0.11, "r²SCAN+rVV10": 0.14, "optB88-vdW": 0.13, "RPBE": 0.12}}, "top_above_the_free_molecule_eV": {"covered": {"rev-vdW-DF2": -1.38, "r²SCAN+rVV10": -1.67, "optB88-vdW": -1.44, "RPBE": -0.59, "range": "1.08 eV, 85% of their mean size (0.29 eV without RPBE)", "signs": "agree"}, "clean": {"rev-vdW-DF2": -4.38, "r²SCAN+rVV10": -5.14, "optB88-vdW": -4.14, "RPBE": -3.21}}, "rates": {"about": "By transition-state theory, at kT/h over the highest in free energy of the top and the two sides, with no tunnelling, diffusion or count of equivalent paths. Where two fragments meet, a constant is per site, and is to be multiplied by both coverages. The adsorbate's atoms vibrate harmonically on a rigid slab, with imaginary modes and those under 50 cm⁻¹ raised to that, which understates the entropy of what is loosely bound. They leave out the layer's own vibrations and the entropy of its arrangements. The products apart have no energy here, so no rise to them is counted.", "°C": [200, 300, 400], "forward": {"rev-vdW-DF2_zero_point_change_to_the_top_eV": -0.02, "rev-vdW-DF2_prefactor_over_the_top_at_300_°C_per_s": "5.1e+12", "log10_rate_constant_per_s": {"rev-vdW-DF2": [12.9, 12.9, 12.9], "r²SCAN+rVV10": [12.9, 12.9, 12.9], "optB88-vdW": [13.0, 13.1, 13.1], "RPBE": [13.0, 13.1, 13.1], "range": [0.1, 0.2, 0.2], "range_without_RPBE": [0.1, 0.2, 0.2]}}, "from_the_gas": {"about": "Of an ideal gas that is trapped at every collision, and then either leaves or takes this step, on 15 sites a nm².", "collisions_per_site_and_s_at_10_Pa": [8600.0, 7800.0, 7200.0], "log10_chance_per_collision": {"rev-vdW-DF2": [0.0, 0.0, 0.0], "r²SCAN+rVV10": [0.0, 0.0, 0.0], "optB88-vdW": [0.0, 0.0, 0.0], "RPBE": [-0.1, -0.5, -0.9], "range": [0.1, 0.5, 0.9], "range_without_RPBE": [0.0, 0.0, 0.0]}}}, "in_rev-vdW-DF2": {"apart": {"AlH3(N(CH3)3)*": "Al to 4 Al and 1 Ir; H to 1 Al (×3)"}, "along_the_path": {"top": {"eV_against_the_top_on_the_structures_mesh": 0.0, "parting_Al1–H16_Å": 2.28, "bonded": "Al to 4 Al and 1 Ir; H to 1 Al (×3)"}, "after": {"eV_against_the_top_on_the_structures_mesh": -0.03, "parting_Al1–H16_Å": 3.01, "bonded": "Al to 3 Al and 1 Ir; H to 1 Al (×3)"}}, "at_the_top": {"bonds_to_the_slab_Å": {"Al1–Al(l)": [2.54, 2.77, 2.86, 3.07], "Al1–Ir(s)": [3.11], "H15–Al(l)": [1.73], "H16–Al(l)": [1.63], "H17–Al(l)": [1.77]}, "own_bonds_Å": {"Al1–N6": 2.12, "C2–N6": 1.48, "N6–C7": 1.48, "N6–C11": 1.49, "Al1–H15": 1.75, "Al1–H17": 1.75}, "bader_charge_e": -1.2, "bader_charges_e": {"Al1": 1.25, "C2": 0.28, "N6": -1.11, "C7": 0.29, "C11": 0.28}, "work_function_eV": {"the_layer_alone": 4.6, "with_it": 2.94}, "wavenumbers_cm-1": "49 55 57 99 121 180 224 246 266 294 297 307 310 413 416 460 478 555 710 797 979 987 1033 1079 1080 1166 1172 1208 1224 1229 1275 1388 1389 1410 1423 1430 1432 1434 1449 1454 1462 1679 2921 2923 2928 3002 3005 3009 3038 3042 3047", "structure_Å": "Al1 0.00 0.00 3.39; C2 0.81 -1.57 5.81; H3 0.01 -2.29 5.61; H4 1.68 -1.82 5.19; H5 1.10 -1.61 6.88; N6 0.35 -0.20 5.48; C7 -0.88 0.13 6.24; H8 -0.67 0.09 7.32; H9 -1.22 1.13 5.97; H10 -1.66 -0.60 5.99; C11 1.43 0.77 5.81; H12 1.67 0.70 6.88; H13 1.10 1.79 5.57; H14 2.32 0.54 5.21; H15 -1.73 -0.16 3.62; H16 -0.57 -2.21 3.50; H17 -0.20 1.72 3.61; Ir(s) -0.64 0.61 0.41; Al(l) 1.91 -0.82 1.93; Al(l) -0.70 2.43 2.07; Al(l) -0.49 -2.66 1.93; Al(l) -2.42 -0.08 2.05"}}, "doubts": ["Some of these results are doubtful; see the notes after them."], "notes_on_the_results": {"doubts": ["AlH3(N(CH3)3)* moves an atom of the slab or the layer by 1.28 Å, so it doesn't simply lie on the face as that was cut.", "In rev-vdW-DF2 1 of 4 starts of AlH3(N(CH3)3)* didn't stay as they were. The lowest of those became AlH2(N(CH3)3)* + H*, 0.01 eV below the given state, which may be short-lived.", "On PET-MAD 40 of 112 starts of AlH3(N(CH3)3)* on the clean face broke up, so it may split as it lands. Its state is only the lowest that stayed whole.", "The top moves an atom of the slab or the layer by 1.19 Å, so it doesn't simply lie on the face as that was cut.", "Another path has a saddle in rev-vdW-DF2, at +0.38 eV from this top."]}, "run_times": ["a search for a fragment's layers with the learned potential PET-MAD (116 atoms): 816 s on 16 vCPUs (AMD EPYC).", "anneals by molecular dynamics, and relaxations with a learned potential, and not DFT (108 atoms): 103 s on one shared H100.", "relaxations with a learned potential, and not DFT (108 atoms): 1 s on one shared H100.", "rev-vdW-DF2 relaxation of a slab in our DFT code, 5 runs (108 atoms): 67 to 133 s each on 16 vCPUs (AMD EPYC).", "rev-vdW-DF2 single point on a slab in our DFT code, with a search for lower electronic states, 4 runs (108 to 125 atoms): 66 to 894 s each on 16 vCPUs (AMD EPYC).", "a search for a fragment's poses with the learned potential PET-MAD (125 atoms): 2,239 s on 16 vCPUs (AMD EPYC).", "a search for a step's saddles with the learned potential PET-MAD (125 atoms): 2,021 s on 16 vCPUs (Intel Xeon).", "rev-vdW-DF2 search for a saddle and its ends in our DFT code, with the learned potential PET-MAD choosing the steps (125 atoms): 1,953 s on 16 vCPUs (AMD EPYC).", "r²SCAN+rVV10 single point on a slab in our DFT code, with a search for lower electronic states, 2 runs (108 to 125 atoms): 328 to 490 s each on 16 vCPUs (AMD EPYC).", "optB88-vdW single point on a slab in our DFT code, with a search for lower electronic states, 2 runs (108 to 125 atoms): 108 to 134 s each on 16 vCPUs (AMD EPYC).", "RPBE single point on a slab in our DFT code, with a search for lower electronic states, 2 runs (108 to 125 atoms): 89 to 140 s each on 16 vCPUs (AMD EPYC).", "rev-vdW-DF2 force constants of an adsorbate by finite differences in our DFT code, 3 runs (125 atoms): 1,133 to 1,524 s each on 16 vCPUs (AMD EPYC)."]}